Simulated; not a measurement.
{"material": "amorphous Sn₄₀Ga₃₃Zn₂₇ oxide", "family": "amorphous oxide semiconductors", "design": {"base": "Sn", "second": "Zn", "second_percent": 27, "third": "Ga", "third_percent": 33, "fourth": null, "fourth_percent": 0}, "nominal_atomic_percent": {"Ga": 12.87, "O": 61.01, "Sn": 15.59, "Zn": 10.53}, "method": "One cell of this glass, which learned potentials quenched from the melt and DFT then relaxed. One cell's values scatter about the glass's. Springs kept the hot anions from pairing. So fast a quench leaves more disorder than a real glass has, and the composition may really crystallise or unmix. VASP then calculated the cells in r²SCAN+rVV10 at one k-point, without spin. A cell counts as relaxed if no force is over 0.15 eV/Å. A learned potential proposes how the ions follow a strain or a field, and directions in which it slides are pinned. That can leave one cell's modulus a fifth too high. The moduli are Voigt's averages, an upper bound. Neighbours are counted within 1.32 times the cation's usual distance to its three nearest anions, and their means are over the cations. The mean bond length averages each kind of bond's median. The formation energy is from the elements' crystals and molecules, whose runs had their own cutoff and k-meshes, with no correction. The electrons' responses are plain r²SCAN's. The spectrum is of independent electrons on a finer mesh, with the empty bands raised by HSE06's shift. Tauc's line is fitted where α is 30,000 to 200,000 per cm, and no gap is given where it ends well below the cells' lowest transitions. The index is at 633 nm, from ε∞ in a finite field, with that spectrum's dispersion.", "check_against_measurements": {"summary": "Against measurements on dense films and bulk glasses of oxides and oxynitrides, this method's mean error, and its root-mean-square error in a change, were: density 1% low and 5% (45 cases); Young's modulus 18% low and 21% (29 cases); index 1% high and 3% (34 cases); dielectric constant κ 3% low and 37% (76 cases); Tauc gap 13% low and 23% (31 cases, and 1 with no value). Over amorphous materials of all sorts, they were 1% high and 2% for 50 bond lengths, and 1% high and 13% for 53 coordination numbers. No formation energy or thermal conductivity was compared.", "properties": {"density": {"bar": "met", "least_change_taken_as_resolved": "12%"}, "Young's modulus": {"bar": "missed, with an error in a change of 21% (23% among films), against a bar of 11% and 64% for predicting no change", "least_change_taken_as_resolved": "26%"}, "refractive index": {"bar": "missed, with an error in a change of 4.1% among films, against a bar of 3.5% and 19% for predicting no change", "least_change_taken_as_resolved": "7%"}, "dielectric constant κ": {"bar": "missed, with an error in a change of 37% (45% among films), against a bar of 15% and 90% for predicting no change", "least_change_taken_as_resolved": "57%"}, "mean bond length": {"bar": "missed, with an error in a change of 2.7% among films, against a bar of 2% and 22% for predicting no change", "least_change_taken_as_resolved": "4%"}, "mean coordination number": {"bar": "missed, with an error in a change of 13% (15% among films), against a bar of 10% and 69% for predicting no change", "least_change_taken_as_resolved": "17%"}}}, "atoms_in_the_cell": {"Ga": 14, "O": 63, "Sn": 16, "Zn": 10}, "density_g_per_cm3": 5.818, "youngs_modulus_gpa": 100.913, "mean_coordination": 4.925, "mean_bond_length_angstrom": 1.986, "formation_energy_ev_per_atom": -1.783, "bulk_modulus_gpa": 99.793, "shear_modulus_gpa": 37.896, "failures": [], "structure_from_the_learned_potential": {"cubic_cell_side_angstrom": 10.927, "positions_angstrom": {"Ga": [[3.642, 10.688, 10.84], [5.252, 4.286, 10.784], [5.389, 0.952, 6.507], [2.283, 7.851, 4.715], [9.92, 9.417, 10.505], [10.736, 10.049, 7.734], [2.502, 0.362, 5.031], [0.483, 4.529, 8.62], [9.052, 4.068, 2.514], [2.148, 3.185, 6.475], [6.849, 6.292, 3.107], [3.0, 5.803, 10.462], [1.225, 7.464, 8.992], [7.957, 7.402, 5.646]], "O": [[6.128, 1.364, 4.78], [6.628, 3.129, 10.834], [3.401, 6.163, 4.238], [9.203, 0.151, 3.793], [8.266, 2.308, 8.777], [6.076, 8.891, 2.535], [3.071, 7.209, 9.098], [3.441, 8.121, 6.115], [1.505, 4.528, 5.407], [0.524, 1.486, 2.701], [10.513, 0.405, 10.88], [2.159, 2.158, 10.915], [5.904, 6.018, 10.421], [3.902, 3.235, 6.035], [5.16, 5.957, 7.311], [9.54, 7.233, 10.158], [7.869, 7.03, 1.786], [10.908, 9.627, 2.522], [3.728, 4.623, 0.841], [2.825, 8.58, 3.06], [8.801, 9.714, 1.074], [0.704, 8.637, 10.463], [2.375, 3.341, 2.789], [10.344, 4.44, 3.747], [10.602, 3.347, 9.907], [6.905, 0.588, 1.943], [6.896, 10.805, 6.858], [9.013, 4.947, 0.767], [9.29, 9.717, 8.825], [5.236, 8.869, 8.188], [8.906, 5.846, 6.146], [0.106, 7.103, 1.917], [1.353, 1.791, 5.467], [3.427, 0.788, 3.508], [1.765, 3.22, 8.264], [6.754, 10.857, 9.949], [8.336, 4.999, 9.008], [7.555, 4.596, 3.394], [0.502, 7.384, 4.929], [8.769, 2.295, 5.814], [7.891, 7.937, 7.393], [9.074, 2.48, 1.465], [4.102, 4.406, 9.332], [2.206, 10.438, 1.077], [6.448, 6.938, 4.764], [5.302, 2.061, 7.995], [0.316, 0.864, 7.983], [7.127, 8.396, 10.217], [1.275, 8.945, 7.796], [1.477, 9.791, 5.018], [5.213, 6.141, 2.297], [8.929, 8.257, 4.324], [3.065, 10.758, 9.139], [5.203, 3.298, 3.129], [4.739, 9.283, 0.357], [1.178, 5.635, 10.092], [6.645, 3.93, 6.428], [10.406, 3.918, 7.073], [4.285, 1.19, 1.066], [2.886, 7.186, 0.9], [9.857, 10.428, 6.19], [3.765, 0.04, 6.363], [0.218, 6.301, 7.83]], "Sn": [[8.663, 3.338, 10.468], [9.814, 0.561, 1.923], [3.782, 4.724, 2.89], [4.426, 7.993, 1.958], [6.716, 9.832, 0.816], [1.431, 8.581, 1.488], [0.813, 1.672, 9.671], [4.916, 4.016, 7.529], [3.354, 9.393, 7.694], [7.769, 6.553, 10.762], [10.78, 5.551, 5.531], [5.316, 1.283, 2.851], [7.169, 9.536, 8.432], [8.417, 3.696, 7.262], [10.47, 9.543, 4.525], [2.332, 1.488, 1.837]], "Zn": [[4.717, 6.699, 5.638], [9.376, 8.055, 2.369], [0.817, 3.121, 3.894], [10.487, 1.674, 6.337], [10.705, 6.031, 0.42], [9.202, 6.691, 8.189], [5.092, 7.057, 8.87], [8.02, 0.544, 5.313], [6.466, 1.692, 9.436], [6.57, 3.399, 4.594]]}}, "structure_relaxed_by_dft": {"cubic_cell_side_angstrom": 10.9, "positions_angstrom": {"Ga": [[3.65, 10.688, 10.808], [5.229, 4.262, 10.798], [5.359, 0.972, 6.495], [2.271, 7.847, 4.705], [9.901, 9.392, 10.47], [10.692, 10.031, 7.702], [2.494, 0.357, 5.016], [0.496, 4.495, 8.596], [9.037, 4.062, 2.504], [2.15, 3.157, 6.443], [6.836, 6.296, 3.092], [3.007, 5.78, 10.419], [1.215, 7.441, 8.966], [7.928, 7.361, 5.636]], "O": [[6.107, 1.361, 4.766], [6.629, 3.123, 10.818], [3.376, 6.169, 4.23], [9.163, 0.136, 3.772], [8.237, 2.311, 8.736], [6.075, 8.841, 2.535], [3.068, 7.232, 9.061], [3.436, 8.124, 6.102], [1.526, 4.535, 5.407], [0.512, 1.47, 2.693], [10.495, 0.406, 10.84], [2.159, 2.186, 0.01], [5.882, 5.997, 10.422], [3.914, 3.207, 5.997], [5.121, 5.951, 7.315], [9.543, 7.225, 10.132], [7.859, 7.006, 1.753], [10.878, 9.589, 2.507], [3.691, 4.594, 0.862], [2.832, 8.577, 3.048], [8.781, 9.684, 1.063], [0.721, 8.627, 10.432], [2.37, 3.318, 2.81], [10.328, 4.447, 3.743], [10.596, 3.31, 9.877], [6.894, 0.574, 1.936], [6.868, 10.793, 6.85], [9.016, 4.925, 0.759], [9.247, 9.704, 8.797], [5.211, 8.876, 8.196], [8.875, 5.791, 6.135], [0.15, 7.061, 1.922], [1.331, 1.78, 5.443], [3.435, 0.773, 3.495], [1.802, 3.197, 8.246], [6.738, 10.831, 9.94], [8.316, 5.002, 9.002], [7.549, 4.6, 3.397], [0.485, 7.377, 4.927], [8.72, 2.316, 5.76], [7.869, 7.917, 7.376], [9.046, 2.462, 1.46], [4.077, 4.413, 9.33], [2.206, 10.426, 1.073], [6.413, 6.916, 4.759], [5.26, 2.068, 8.003], [0.32, 0.866, 7.947], [7.11, 8.355, 10.18], [1.255, 8.922, 7.763], [1.458, 9.765, 4.992], [5.193, 6.116, 2.295], [8.902, 8.204, 4.3], [2.996, 10.761, 9.124], [5.206, 3.306, 3.115], [4.729, 9.261, 0.357], [1.181, 5.623, 10.042], [6.611, 3.929, 6.437], [10.394, 3.869, 7.056], [4.294, 1.213, 1.051], [2.885, 7.164, 0.883], [9.803, 10.407, 6.162], [3.735, 0.05, 6.369], [0.223, 6.271, 7.778]], "Sn": [[8.664, 3.311, 10.437], [9.776, 0.553, 1.908], [3.76, 4.713, 2.901], [4.416, 7.964, 1.951], [6.709, 9.788, 0.819], [1.442, 8.567, 1.479], [0.867, 1.638, 9.636], [4.878, 4.013, 7.52], [3.327, 9.369, 7.694], [7.767, 6.512, 10.708], [10.767, 5.543, 5.525], [5.315, 1.296, 2.839], [7.147, 9.523, 8.412], [8.396, 3.708, 7.229], [10.426, 9.511, 4.505], [2.328, 1.485, 1.845]], "Zn": [[4.692, 6.696, 5.638], [9.377, 8.0, 2.348], [0.796, 3.099, 3.887], [10.435, 1.684, 6.32], [10.703, 5.995, 0.427], [9.196, 6.695, 8.167], [5.094, 7.059, 8.881], [7.985, 0.536, 5.293], [6.436, 1.69, 9.43], [6.579, 3.398, 4.595]]}}, "run_times": ["melt and quench on the learned potential PET-MAD-S 1.6 (with VASP's single points, to correct its pressure), 6 runs (97 to 103 atoms): 2,089 to 5,056 s each on 16 vCPUs (AMD EPYC, Intel Xeon).", "r²SCAN+rVV10 relaxation in VASP, 6 runs (97 to 103 atoms): 766 to 4,211 s each on 16 vCPUs (AMD EPYC, Intel Xeon).", "r²SCAN response to a field in VASP, 4 runs (100 to 103 atoms): 2,736 to 3,469 s each on 16 vCPUs (AMD EPYC).", "r²SCAN+rVV10 force constants in VASP, 4 runs (100 to 103 atoms): 1,871 to 2,269 s each on 16 vCPUs (AMD EPYC).", "r²SCAN+rVV10 elastic constants in VASP, 6 runs (97 to 103 atoms): 2,765 to 3,563 s each on 16 vCPUs (AMD EPYC).", "HSE06 levels in VASP, 4 runs (100 to 103 atoms): 347 to 582 s each on 16 vCPUs (AMD EPYC).", "r²SCAN optical spectrum in VASP, 4 runs (100 to 103 atoms): 1,507 to 2,872 s each on 16 vCPUs (AMD EPYC)."]}